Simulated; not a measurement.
{"formula": "HfNF", "space_group": "P2_1/c", "property": "orbital make-up of the electronic states", "method": {"name": "r²SCAN, with Löwdin's projections of the states", "program": "our DFT code", "known_error": "In our tests on 61 crystals, our DFT code and VASP agreed within 0.05 eV on a centre and 1 point on a share nine times in ten, but another choice of orbitals often changes a share by 10 to 60% of itself, and typically moves a centre by 0.1 eV, or by 0.3 for an early metal's d and 0.7 for a metal's p."}, "notes": ["Our DFT code projects the states on free atoms' orbitals, made orthogonal by Löwdin's method, and our own script averages over energy, so counts and shares are approximate.", "A shell's centre is the mean energy of the middle 80% of its filled states, over all its element's atoms, and its marks are the means around their 10% and 90% points. Its count includes its share of the bonds, so a formally empty shell has one too.", "What a shell has below the lowest energy that is counted, as in the 2s bands of N, O and F, is left out, so its count can be short.", "Energies are from the valence-band top, and states are counted down to −12 eV. A shell may have gaps between its marks, so its centre is a mean and needn't be a level. Weight in a distant band can pull a mark far out, and the centre too.", "The shares of the highest filled and the lowest empty state are means over any states that are degenerate with them. Those within 0.3 eV can differ, since a flatter band nearby can outweigh that state.", "The rest of the states lies in shells that aren't named, such as most elements' outer s, or in no orbital, as between the atoms. Most metals' empty p shells aren't projected on, so their neighbours' counts and shares take in part of that weight.", "These states are calculated without spin–orbit coupling, which would split Hf 5d.", "The remaining notes are on the crystal's structure and ground state.", "The gap in r²SCAN is typically 20 to 30% too narrow, by our tests."], "structure": {"cell": {"a": 5.315, "b": 5.29, "c": 5.367, "beta": 99.92}, "sites": [["Hf", "4e", 0.1781, 0.0198, 0.2843], ["N", "4e", 0.0378, 0.747, 0.5086], ["F", "4e", 0.4518, 0.1658, 0.6632]], "relaxed_in": "r²SCAN", "starting_structure": "a calculated one, made by putting other elements into a structure from the Materials Project or the Crystallography Open Database and relaxing it with the learned potential PET-OMat"}, "values": {"filled_shells": {"Hf 5d": {"electrons_per_atom": 1.8, "centre_eV": -3.81, "lower_mark_eV": -6.9, "upper_mark_eV": -1.6}, "N 2p": {"electrons_per_atom": 4.2, "centre_eV": -2.58, "lower_mark_eV": -4.5, "upper_mark_eV": -0.5}, "F 2p": {"electrons_per_atom": 5.6, "centre_eV": -6.19, "lower_mark_eV": -7.3, "upper_mark_eV": -4.7}}, "shares_within_0.3_eV_of_the_valence_band_top_percent": {"N 2p": 87, "Hf 5d": 8, "F 2p": 1, "the rest": 4}, "shares_within_0.3_eV_of_the_conduction_band_bottom_percent": {"Hf 5d": 90, "N 2p": 5, "F 2p": 2, "the rest": 4}, "shares_of_the_highest_filled_state_percent": {"N 2p": 90, "Hf 5d": 7, "the rest": 3}, "shares_of_the_lowest_empty_state_percent": {"Hf 5d": 93, "N 2p": 1, "F 2p": 1, "the rest": 5}}, "ground_state": {"method": "r²SCAN", "program": "our DFT code", "energy_above_hull_meV_per_atom": 0, "magnetic_order": "none"}, "run_times": {"this_property": ["Our DFT code, r²SCAN single point with density of states (12 atoms, 5×5×5 k-mesh, 11×11×11 k-mesh for the density of states): 31 s on 16 vCPUs (AMD EPYC)."]}}